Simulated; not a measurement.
{"formula": "NaAuS3", "space_group": "C2/c", "property": "relaxed structure and formation energy", "method": {"name": "r²SCAN", "program": "dft", "known_error": "On compounds other than oxides and halides in our tests, it missed measured formation enthalpies by 0.06 eV per atom and volumes by 1.6% on average. Its competing phases and elements may have used any of our builds. Put on one zero, their energies agreed within 0.13 meV per atom in nine of ten, but about one magnetic run in fifty ended in another state."}, "notes": ["A learned potential took the relaxation's first steps, and DFT finished it. No distortion of lower symmetry was looked for, except any that an order of spins or orbitals brings, so the crystal may be unstable against one.", "The values with spin–orbit coupling rest on a further run, with no atom moved. All the others leave it out.", "The hull is built from a list of measured and predicted phases of these elements, in the same method. Most of those were relaxed by a learned potential and then loosely by DFT, which in a few left the potential's cell as it was.", "In our tests the cohesive energies of 22 transition metals missed by 0.4 eV per atom on average, and a compound carries its elements' errors in proportion.", "A label such as S1 counts that element's sites, in the structure's order.", "The formation energy is relative to bcc Na, fcc Au and orthorhombic S₈.", "Our list of phases has no other structure of this formula, so none was compared.", "The gap in r²SCAN is typically 20 to 30% too narrow, by our tests."], "values": {"formation_energy_eV_per_atom": -0.421, "energy_above_hull_meV_per_atom": 80, "cohesive_energy_eV_per_atom": 3.09, "band_gap_eV": 1.67, "gap_is_direct": false, "least_direct_gap_eV": 2.09, "density_g_per_cm3": 4.34, "volume_Å3_per_atom": 24.2, "magnetic_order": "none", "formation_energy_with_spin_orbit_eV_per_atom": -0.415, "band_gap_with_spin_orbit_eV": 1.66, "least_direct_gap_with_spin_orbit_eV": 2.06, "dimensions_of_bonding": 3, "is_polar": false, "nearest_neighbours_Å": {"S–S": 2.1, "Au–S": 2.29, "Na–S": 2.9}, "neighbours": {"Na": "7 S (4 at 2.90, 2 at 3.51 and 1 at 3.60 Å) and 1 Au at 3.03 Å [4 more S at 3.72 to 3.77 Å]", "Au": "2 S at 2.29 Å (178° apart) [2 more S at 3.34 Å]", "S1": "2 S at 2.10 Å (107° apart) and 3 Na (2 at 3.51 and 1 at 3.60 Å)", "S2": "1 S at 2.10 Å, 1 Au at 2.29 Å (S–S–Au 107°) and 2 Na at 2.90 Å"}, "shortest_distances_of_other_pairs_Å": {"Au–Au": 3.83}, "lowest_mixture_of_other_formulas": [{"formula": "NaAuS2", "space_group": "P2_1/c", "share_of_atoms": 0.8, "formation_energy_eV_per_atom": -0.626, "structure_is_by_analogy": true}, {"formula": "S", "share_of_atoms": 0.2}], "energy_above_that_mixture_meV_per_atom": 80}, "structure": {"cell": {"a": 6.567, "b": 10.694, "c": 6.92, "beta": 95.12}, "sites": [["Na", "4e", 0, 0.14, 0.25], ["Au", "4e", 0, 0.4229, 0.25], ["S", "4e", 0, 0.8035, 0.25], ["S", "8f", 0.2098, 0.08, 0.9108]], "relaxed_in": "r²SCAN", "before_relaxation": {"source": "a calculated one from the Open Quantum Materials Database", "space_group": "C2/c", "cell": {"a": 6.582, "b": 10.937, "c": 6.939, "beta": 96.16}, "sites": [["Na", "4e", 0, 0.1341, 0.25], ["Au", "4e", 0, 0.4194, 0.25], ["S", "4e", 0, 0.8032, 0.25], ["S", "8f", 0.2117, 0.0828, 0.9127]]}}, "notes_on_the_results": {"notes": ["Through its 7 S, Na shares faces with 2 Na, and corners with 2 Na. That count leaves out Au.", "No moments survive from a start with parallel spins.", "The band gap is indirect, from Γ to a point near k = (0.5, 0, −0.2). The least direct gap lies at a point near k = (0.53, 0, −0.2). Here k is in the reciprocal axes of the conventional cell."]}, "run_times": {"relaxation_and_ground_state": ["The learned potential PET-MAD, first guess at the structure, which DFT may not use (10 atoms): 10 s on 4 vCPUs (AMD EPYC).", "r²SCAN single point, 3 runs (10 atoms): from 7 s (45 k-points, spin-polarised) to 19 s (180 k-points) on 4 vCPUs, summing to 34 s.", "r²SCAN relaxation (10 atoms, 45 k-points, 7 steps): 21 s on 4 vCPUs (Intel Xeon).", "r²SCAN single point with band energies (10 atoms, 45 k-points, bands at 101 k-points): 8 s on 16 vCPUs (Intel Xeon).", "r²SCAN single point with band energies (10 atoms, 45 k-points, bands at 16 k-points): 6 s on 4 vCPUs (AMD EPYC).", "r²SCAN+SOC single point with band energies (10 atoms, 24 k-points, bands at 13 k-points): 9 s on 16 vCPUs (Intel Xeon).", "Together these used 9.3 vCPU-minutes."]}}